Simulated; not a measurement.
{"formula": "Hf3Bi", "space_group": "Cmcm", "property": "electric field gradients and quadrupole couplings", "method": {"name": "r²SCAN", "program": "dft", "known_error": "In our tests on 74 crystals, 83 quadrupole couplings of various elements lay typically 10% from the measured ones, and within 25% four times in five, though small ones can be far off."}, "notes": ["The gradients are for atoms at rest. Vzz is the tensor's principal value of largest size. A coupling is the size of eQVzz/h, for the isotope's tabulated quadrupole moment Q (Stone, IAEA, INDC(NDS)-0833, 2021, and for Bi arXiv:2503.19488). A site's number counts its element's sites in the structure's order. The gradients are calculated with harder PAW data than usual, which can change the gradients at elements other than Bi by about a tenth.", "Spin–orbit coupling is left out, which can move the gradients at and beside Hf and Bi. In our tests it moved some heavy elements' by next to nothing, and Bi's in Bi₂Se₃ by over half."], "caution": "Some of these results are doubtful; see the notes after them.", "structure": {"cell": {"a": 9.16, "b": 9.818, "c": 4.089}, "sites": [["Hf", "4c", 0, 0.1109, 0.25], ["Hf", "8g", 0.245, 0.3793, 0.25], ["Bi", "4c", 0, 0.6544, 0.25]], "relaxed_in": "r²SCAN", "starting_structure": "a calculated one from the Alexandria database"}, "values": {"sites": {"Hf1": {"Vzz_1e21_V_per_m2": -18.0, "asymmetry": 0.51, "isotope": "177Hf", "quadrupole_coupling_size_MHz": 1465, "highest_NQR_line_MHz": 305}, "Hf2": {"Vzz_1e21_V_per_m2": 24.5, "asymmetry": 0.82, "isotope": "177Hf", "quadrupole_coupling_size_MHz": 1992, "highest_NQR_line_MHz": 396}, "Bi": {"Vzz_1e21_V_per_m2": -25.1, "asymmetry": 0.96, "Vzz_axis": "along c", "isotope": "209Bi", "quadrupole_coupling_size_MHz": 256, "highest_NQR_line_MHz": 39.3}}}, "ground_state": {"method": "r²SCAN", "program": "dft", "energy_above_hull_meV_per_atom": 21, "magnetic_order": "none"}, "notes_on_the_results": {"notes": ["By Löwdin's projections, Bi's p orbital along the axis of Vzz holds 1.25 electrons, and the two across it 1.18 each on average. These counts move charge from anions to cations, so they compare only between sites with like neighbours, and to about 0.03 electron. In our tests an imbalance of under 0.2 electron followed the gradient poorly.", "At Hf1 and Hf2, a coarser mesh of k-points may change the gradient by up to a quarter, or by 0.04 × 10²¹ V/m² where it is small.", "Where the asymmetry is near 1, Vzz's sign and axis say little.", "The remaining notes are on the crystal's structure and ground state.", "Another structure of this formula, one built by analogy with a form of Zr₃Bi, in space group I-4, lies 15 meV per atom below the crystal."]}, "run_times": {"this_property": ["r²SCAN single point with electric field gradients, 2 runs (8 atoms, 800 eV cutoff): 33 s (980 k-points) and 3.1 min (2,160 k-points) on 16 vCPUs.", "r²SCAN single point (8 atoms, 512 k-points): 71 s on 4 vCPUs (Intel Xeon).", "Together these used 64 vCPU-minutes."]}}